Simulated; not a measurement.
{"formula": "HoHO", "space_group": "F-43m", "property": "Raman spectrum", "method": {"name": "harmonic modes at Γ, from force constants, Born charges and Raman tensors by perturbation theory in r²SCAN, with Placzek's formula for a powder's areas at 532 nm and 300 K, off resonance", "program": "Our DFT code for the Raman tensors, 0.2.0 for the vibrations, the Born charges and the permittivity for the crystal's structure, with our own scripts for the modes, their symmetries and their areas", "known_error": "In our tests on 40 insulators, half of 110 measured Raman lines were met within 1.4%, and nine in ten within 7%; the line of largest area was the one that is measured strongest in 8 of 10 crystals (whose spectra we took from memory), and no efficiency was set against a measured one."}, "notes": ["Strongest means of largest area. Widths aren't calculated, and a narrow line may stand taller.", "Only a few kinds of bond are examined in naming a mode's motion, so it may also stretch others.", "Our tests of these vibrations against measurement had no crystal with a partly filled 4f shell in the core.", "Stability away from Γ wasn't calculated.", "The remaining notes are on the crystal's structure and ground state.", "Ho is calculated as trivalent, with its 4f electrons held in the core, so their moment and levels are left out. Its PAW file is pslibrary's, regenerated with an added f projector that was set by agreement with VASP.", "The gap in r²SCAN is usually too narrow, but the 4f levels that are left out, above all Pr's and Tb's, can really lie inside a wide gap, and make the real one narrower still."], "caution": "Some of these results are doubtful; see the notes after them.", "structure": {"cell": {"a": 5.232}, "sites": [["Ho", "4a", 0, 0, 0], ["O", "4c", 0.25, 0.25, 0.25], ["H", "4d", 0.75, 0.75, 0.75]], "relaxed_in": "r²SCAN", "starting_structure": "a calculated one from the Open Quantum Materials Database"}, "values": {"lines_allowed_by_symmetry": 2, "strongest_line_cm-1": 1119, "strongest_line_percent_of_area": 53, "strongest_line_efficiency_1e-9_per_cm_per_sr": null, "total_efficiency_1e-9_per_cm_per_sr": null, "lines": [{"frequency_cm-1": 336, "symmetry": "T2", "area_percent_of_strongest": 87, "kinetic_energy_and_motion": "O 88%; stretches Ho–O"}, {"frequency_cm-1": 1119, "symmetry": "T2", "area_percent_of_strongest": 100, "kinetic_energy_and_motion": "H 97%; stretches Ho–H"}], "optical_modes_by_where_symmetry_allows_them": {"Raman and infrared": "2T2"}, "mean_electronic_permittivity": 4.43}, "ground_state": {"method": "r²SCAN", "program": "our DFT code", "energy_above_hull_meV_per_atom": 0, "magnetic_order_without_4f_moments": "none"}, "notes_on_the_results": {"notes": ["The line at 336 cm⁻¹ is 87% as strong as the strongest, so a small error could make them change places.", "Polar modes are given at their transverse frequencies, with only the Raman area that is scattered within about 15 cm⁻¹ of those. Their longitudinal and oblique waves scatter at other frequencies, up to 1231 cm⁻¹, and are left out of the lines, the total and the shares.", "The structure was relaxed with older ones. The vibrations, the Born charges and the permittivity have the older ones too. That build's file for Ho also holds the 4f electrons in the core, which may make the lines too weak, so their efficiencies have no value. It would give slightly different vibrations and structure, which could change the weaker lines' areas, but all the values are for the printed structure."]}, "run_times": {"this_property": ["Our DFT code, r²SCAN DFPT Γ-point phonons, permittivity and Born charges with their ground state (3 atoms, 6×6×6 k-mesh, 6×6×6 k-mesh for the field's response in a reduced basis, 10×10×10 k-mesh for the sum of the electric susceptibility): 23 s on 4 vCPUs (AMD EPYC).", "Our DFT code, r²SCAN DFPT Raman tensors and χ⁽²⁾ with their ground state (3 atoms, 5×5×5 k-mesh, further k-points of its own for the field's response): 14 s on 16 vCPUs (Intel Xeon).", "Together these used 5.3 vCPU-minutes."]}}